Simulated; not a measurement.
{"formula": "Mn2Fe3Ga3", "space_group": "Pmmm", "property": "surface energy and work function", "of": {"face": "(1 0 0)", "terminations": ["Mn2Fe2, with FeGa3 at 1.85 Å beneath it as cut", "FeGa3, with Mn2Fe2 at 1.85 Å beneath it as cut"]}, "method": {"name": "r²SCAN on a slab", "program": "dft", "known_error": "In our r²SCAN tests on four faces of Fe and Ni, work functions were 0.25 to 1.0 eV too low, and Fe's mean surface energy matched measurement; other magnets' are untested."}, "notes": ["The slab was started in the crystal's magnetic order, and no other was tried at the face.", "The surface stress is rough: in our test on one face of a metal, it went from 0.8 to 1.9 N/m with the mesh and the thickness.", "The moments are sizes, for each element's outermost atoms, however deep those lie. Each is within a sphere whose radius is about 0.4 of its atom's shortest bond, so a change in that bond at the face changes the value by that alone.", "The cut breaks 21.4 Fe–Ga (2.59 to 2.74 Å), 21.4 Mn–Ga (2.59 to 2.67 Å), 7.1 Fe–Fe (2.59 Å) and 7.1 Mn–Fe (2.68 Å) bonds per nm², for the two new faces together.", "The slab's two sides differ, so its energy and stress are their means, and any pair of numbers is in the order of the terminations.", "The slab is bare and stoichiometric. A learned potential (PET-OMat) chose its cut and starting positions, from which r²SCAN relaxed it, with its middle held. A reconstruction may have been missed, and no other thickness was tried.", "The remaining notes are on the crystal's structure and ground state.", "r²SCAN puts the magnetic metals Cr, Fe and Co too low in energy beside many of their compounds, so one that has been made can seem unstable, most of all where that element is among its competing phases.", "r²SCAN can give a metal moments that are too large, or that the real one lacks, and can choose the wrong order."], "structure": {"cell": {"a": 3.697, "b": 3.632, "c": 7.712}, "sites": [["Mn", "2q", 0, 0, 0.2509], ["Fe", "1b", 0.5, 0, 0], ["Fe", "1e", 0, 0.5, 0], ["Fe", "1g", 0, 0.5, 0.5], ["Ga", "1d", 0.5, 0, 0.5], ["Ga", "2t", 0.5, 0.5, 0.2375]], "relaxed_in": "r²SCAN", "starting_structure": "a calculated one from the Alexandria database", "slab": {"atoms": 24, "thickness_A": 11.1, "surface_cell": {"a": 3.63, "b": 7.71, "gamma": 90.0}}}, "values": {"mean_surface_energy_J_per_m2": 1.94, "work_function_eV": [4.2, 4.54], "mean_tensile_surface_stress_averaged_over_directions_N_per_m": 0.9, "outer_atoms_move_out_from_slab_middle_A": [{"Mn": 0.12, "Fe": -0.16}, {"Fe": -0.14, "Ga": 0.02}], "moment_within_spheres_of_topmost_atoms_μB": [{"Mn": 3.97, "Fe": 2.77}, {"Mn": 3.17, "Fe": 2.83}], "their_moment_within_spheres_in_the_crystal_μB": [{"Mn": 3.15, "Fe": 2.58}, {"Mn": 3.15, "Fe": 2.7}]}, "ground_state": {"method": "r²SCAN", "program": "dft", "energy_above_hull_meV_per_atom": 47, "magnetic_order": "ferromagnetic"}, "run_times": {"this_property": ["The learned potential PET-OMat, first guess at the structure, which DFT may not use (8 atoms): 7 s on 4 vCPUs (AMD EPYC).", "The learned potential PET-OMat, screening and relaxations of candidate slabs, 3 runs (at most 96 atoms): from 19 s (1 face) to 2.7 min (12 faces) on 16 vCPUs, summing to 3.5 min.", "r²SCAN relaxation in a fixed cell, 3 runs (spin-polarised, cell with vacuum): from 44 s (16 atoms, 100 k-points, 4 steps) to 70 s (24 atoms, 50 k-points, 5 steps) on 16 vCPUs (AMD EPYC), summing to 2.9 min.", "r²SCAN single point, 6 runs (spin-polarised): from 16 s (8 atoms, 2,160 k-points) to 94 s (24 atoms, 120 k-points, cell with vacuum) on 16 vCPUs (AMD EPYC), summing to 4.8 min.", "Together these used 3.0 vCPU-hours.", "These runs were for 3 cuts of its faces together."]}}